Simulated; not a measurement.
{"property": "XPS core-level shifts at a defect", "host": "monoclinic ZrO₂", "formula": "ZrO2", "space_group": "P2_1/c", "defect": "Ga on a site of Zr", "symbol": "Ga_Zr(-1)", "charge": -1, "series": ["Core-level shifts of the host's atoms around a guest on a site of Zr in monoclinic ZrO₂"], "method": "Every value is calculated by DFT, and not measured, in the plane-wave PAW program VASP 6.6.1. The cell has 144 sites, on a lattice from r²SCAN in our DFT code, with one mean-value k-point, a cutoff of 410 eV, a finer grid for the density than usual and the PAW files Ga_d_GW, O and Zr_sv. The start is the lowest state of this charge in an earlier search of many sites, shapes and spins, in r²SCAN and HSE06. Its relaxation is in the meta-GGA r²SCAN, as a closed shell. That state's bonds, charges and core levels are used to choose at most three atoms, within 5.5 Å of the defect. On that structure, r²SCAN, the screened hybrid HSE06 and the GGA PBEsol give each one's binding energy as the difference of two total energies (ΔSCF), without and with a whole core hole. Its electron leaves the cell, the valence electrons relax, and the atoms and the other core electrons are held. The hole has no spin, and there is no spin–orbit coupling. Such an energy holds a constant of the PAW file, so only its shift is given, from a reference in the same supercell. Our own code aligns each cell with the perfect one by its far atoms' core levels, and takes out the potential of a charged defect's images, as Kumagai and Oba's point charges (Phys. Rev. B 89, 195205) in the crystal's calculated static permittivity. Bader charges are from critic2, with the smooth valence density summed in the whole density's basins, so they can differ from all-electron ones. The warm-ups start from neutral atoms' density, which in a charged cell draws a harmless warning from VASP's mixer (BRMIX).", "definitions": "A positive shift is to a higher binding energy. It's that between two peaks of one sample, with one Fermi level, in the limit of few defects. A defect that moves the Fermi level also moves all the peaks together, which isn't counted. A charged defect's own potential is counted, with no screening by free carriers or by a nearby defect of the other sign. The initial-state part is from the Kohn–Sham core level in the ground state, and the screening part is the rest, which is negative where the electrons screen the hole better than at the reference. The final state is the one that an SCF with a closed shell reached, and there are no satellites, widths or intensities. Few atoms lie beside a dilute defect, so a shift doesn't show that its peak could be seen. A small v is a vacancy.", "lab_check": "This method missed its lab check, whose mark was a mean miss of 25%. On 36 shifts of a host's atom with one or two known bonds changed, r²SCAN's mean miss was 0.63 eV, or 56% of the measured shifts' mean size (59% in HSE06 and 52% in PBEsol). Of the 34 that were measured at 0.3 eV or more, it gave 33 the right sign and 1 almost no shift, but it gave the smaller shift of Si–H in silicon the wrong sign. All are lines of O, C, Si, Ge or As, so no metal's line was checked, and none was measured at a lone defect in a bulk crystal. They are of the same bond at a surface, at an interface or in a film, where its strain, screening and charge differ. Our shift was too large in 13 of the 14 where our defect was charged (mostly O–H), and too small in 15 of the 22 where it was neutral. On 6 shifts between two forms of a guest, mostly in heavily doped or implanted samples, r²SCAN's mean miss was 2.55 eV (89%), with every sign right. Most of that miss is from two shifts in SiO₂ between forms of opposite charge, which it made about 2.5 times too large.", "known_error": "In our tests in r²SCAN, a cell about twice as large moved 35 shifts at 16 charged defects by a mean 0.02 eV (1.5% of their mean size) and at most 0.08, and 12 shifts at 6 neutral ones by a mean 0.04 eV (6%) and at most 0.15, at a deep defect in silicon. A cutoff of 600 eV with harder PAW files for the light elements moved 20 shifts by a mean 0.01 eV (0.7%). Like atoms' core levels in the perfect cells differ by up to 0.04 eV, and mostly by under 0.01, so a shift of under 0.1 eV means little. Searching 61 defects again, with three times the random moves, found a lower state at 7 of their 183 stable charges (4%).", "notes": ["Ga's own line isn't given, as this defect is the reference for Ga's other forms in this crystal."], "lines": [{"line": "O 1s", "atom": "O6", "which": "the O whose bonds the defect changes most, or one of several such, which is on or near a site of its own, 2.1 Å from the nearest part of the defect", "neighbours_in_r²SCAN": "1 Ga at 2.11 Å and 3 Zr at 2.14 to 2.29 Å", "Bader_charge_in_r²SCAN_e": -1.35, "against": "the line of O on the same kind of site in the perfect crystal", "shift_eV": {"r²SCAN": -0.46, "HSE06": -0.5, "PBEsol": -0.45}, "shift_from_the_mean_line_of_all_its_sites_eV": {"r²SCAN": -0.24, "HSE06": -0.25, "PBEsol": -0.23}, "agreement_between_methods": "The three methods agree on the sign. They span 0.05 eV, or 11% of their mean size.", "parts_in_r²SCAN_eV": {"initial_state": -0.37, "screening": -0.09}, "alignment_and_images_included_in_r²SCAN_eV": -0.24, "reference_sites_in_r²SCAN": [{"is_this_atom's": true, "share": 0.5, "neighbours": "4 Zr at 2.15 to 2.27 Å", "Bader_charge_e": -1.36, "shift_from_the_mean_eV": 0.22}, {"share": 0.5, "neighbours": "3 Zr at 2.05 to 2.16 Å", "Bader_charge_e": -1.3, "shift_from_the_mean_eV": -0.22}], "shift_in_r²SCAN_in_a_cell_of_288_sites_eV": -0.46}, {"line": "O 1s", "atom": "O8", "which": "of the O at and around the defect, the one with the largest initial-state shift, which is on or near a site of its own, 2.7 Å from the nearest part of the defect", "neighbours_in_r²SCAN": "3 Zr at 2.07 to 2.13 Å", "Bader_charge_in_r²SCAN_e": -1.31, "against": "the line of O on the same kind of site in the perfect crystal", "shift_eV": {"r²SCAN": -0.74, "HSE06": -0.79, "PBEsol": -0.71}, "shift_from_the_mean_line_of_all_its_sites_eV": {"r²SCAN": -0.52, "HSE06": -0.54, "PBEsol": -0.49}, "agreement_between_methods": "The three methods agree on the sign. They span 0.08 eV, or 11% of their mean size.", "parts_in_r²SCAN_eV": {"initial_state": -0.75, "screening": 0.01}, "alignment_and_images_included_in_r²SCAN_eV": -0.24, "reference_sites_in_r²SCAN": [{"is_this_atom's": true, "share": 0.5, "neighbours": "4 Zr at 2.15 to 2.27 Å", "Bader_charge_e": -1.36, "shift_from_the_mean_eV": 0.22}, {"share": 0.5, "neighbours": "3 Zr at 2.05 to 2.16 Å", "Bader_charge_e": -1.3, "shift_from_the_mean_eV": -0.22}], "shift_in_r²SCAN_in_a_cell_of_288_sites_eV": -0.74}, {"line": "Zr 3d", "atom": "Zr13", "which": "of the Zr at and around the defect, the one with the largest initial-state shift, which is on or near a site of its own, 3.5 Å from the nearest part of the defect", "neighbours_in_r²SCAN": "7 O at 2.06 to 2.30 Å", "Bader_charge_in_r²SCAN_e": 2.66, "against": "the line of Zr in the perfect crystal", "shift_eV": {"r²SCAN": -0.36, "HSE06": -0.37, "PBEsol": -0.35}, "agreement_between_methods": "The three methods agree on the sign. They span 0.02 eV, or 6% of their mean size.", "parts_in_r²SCAN_eV": {"initial_state": -0.36, "screening": 0.0}, "alignment_and_images_included_in_r²SCAN_eV": -0.23, "reference_sites_in_r²SCAN": [{"neighbours": "7 O at 2.05 to 2.27 Å", "Bader_charge_e": 2.67}], "shift_in_r²SCAN_in_a_cell_of_288_sites_eV": -0.35}], "structure_in_r²SCAN": {"shape": "One Ga lies on a 7-fold site of Zr, with 6 O at 1.93 to 2.25 Å.", "largest_force_eV_per_Å": 0.02, "triplet_above_the_closed_shell_at_this_structure_and_k_point_eV": 4.21, "nearest_and_most_shifted_atoms": {"columns": "atom, x, y and z (Å from the defect's middle), Bader charge (e), and initial-state shift (eV; O 1s and Zr 3d) from its own site in the perfect crystal, or for one of the defect's own atoms from its reference", "rows": ["Ga1 0.000 0.000 0.000 +1.99 –", "O2 -1.595 1.058 -0.207 -1.29 -0.26", "O3 -0.980 -1.495 0.840 -1.30 -0.26", "O4 -0.666 -0.720 -1.795 -1.30 -0.34", "O5 0.772 1.250 1.447 -1.34 -0.26", "O6 1.609 -1.112 -0.782 -1.35 -0.37", "O7 1.205 1.520 -1.133 -1.34 -0.32", "O8 1.411 -1.289 1.938 -1.31 -0.75", "Zr9 -2.364 0.377 -2.096 +2.66 -0.28", "Zr10 0.524 -2.214 -2.467 +2.66 -0.22", "Zr11 2.313 2.484 0.522 +2.66 -0.21", "Zr12 2.752 0.362 -2.067 +2.67 -0.18", "Zr13 -0.278 -2.203 2.743 +2.66 -0.36", "Zr14 2.315 -2.631 0.548 +2.67 -0.27", "O15 -1.171 1.875 -2.838 -1.30 -0.19", "O16 -2.036 1.865 2.443 -1.30 -0.12", "Zr17 1.919 0.320 3.137 +2.66 -0.33"]}, "primitive_cell_Å": ["5.1534 0.0000 -0.0098", "0.0000 5.2249 0.0000", "-0.8617 0.0000 5.2606"], "supercell_matrix": [[-1, -2, -1], [1, -2, 1], [-2, 1, 1]], "nearest_image_Å": 12.5}, "run_times": ["r²SCAN relaxation in VASP, with core levels and a triplet's single point (144 atoms): 1,175 s on 16 vCPUs (AMD EPYC).", "r²SCAN relaxation of the perfect cell in VASP, with core levels (144 atoms): 244 s on 16 vCPUs (Intel Xeon).", "r²SCAN single point in VASP, and its Bader charges in critic2, 2 runs (144 atoms): 414 to 491 s each on 16 vCPUs (AMD EPYC).", "r²SCAN single points without a core hole and with each, in VASP, from a semilocal warm-up, 3 runs (144 atoms): 432 to 769 s each on 16 vCPUs (AMD EPYC, Intel Xeon).", "HSE06 single point without a core hole, in VASP, from a semilocal warm-up, 2 runs (144 atoms): 681 to 1,337 s each on 16 vCPUs (AMD EPYC, Intel Xeon).", "HSE06 single point with a core hole, in VASP, from a semilocal warm-up, 6 runs (144 atoms): 740 to 1,324 s each on 16 vCPUs (AMD EPYC, Intel Xeon).", "PBEsol single points without a core hole and with each, in VASP, from a semilocal warm-up, 3 runs (144 atoms): 347 to 544 s each on 16 vCPUs (AMD EPYC, Intel Xeon).", "PBEsol single point without a core hole, in VASP, from a semilocal warm-up (144 atoms): 203 s on 16 vCPUs (AMD EPYC).", "r²SCAN relaxation in VASP, with core levels and a triplet's single point (288 atoms): 2,679 s on 32 vCPUs (Intel Xeon).", "r²SCAN relaxation of the perfect cell in VASP, with core levels (288 atoms): 689 s on 32 vCPUs (Intel Xeon).", "r²SCAN single points without a core hole and with each, in VASP, from a semilocal warm-up, 3 runs (288 atoms): 1,147 to 2,424 s each on 32 vCPUs (AMD EPYC, Intel Xeon)."]}